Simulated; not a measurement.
{"formula": "Be2Si2As3P", "space_group": "C2", "property": "point defect", "of": {"defect": "As vacancy", "site": ["As", "4c", 0.25, 0.2577, 0.7682]}, "method": {"name": "DD-RSH-CAM supercell at one k-point, with the atoms held where r²SCAN left them after a search in PBEsol, and corrected for its size", "program": "VASP 6.6.1, with our DFT code for the band gap and the permittivities, and pydefect 0.10.1 for the correction", "known_error": "Seven anion vacancies' levels were 0.2 eV from measured ones on average."}, "notes": ["The remaining notes are on the crystal's structure and ground state.", "The gap in r²SCAN is typically 20 to 30% too narrow, by our tests."], "structure": {"cell": {"a": 11.766, "b": 5.283, "c": 5.275, "beta": 116.52}, "sites": [["Be", "4c", 0.1219, 0, 0.8638], ["Si", "4c", 0.1232, 0.5138, 0.379], ["As", "2a", 0, 0.2419, 0], ["As", "4c", 0.25, 0.2577, 0.7682], ["P", "2b", 0, 0.7697, 0.5]], "relaxed_in": "r²SCAN", "starting_structure": "a calculated one from the Open Quantum Materials Database"}, "values": {"host_band_gap_eV": 1.65, "stable_charges": [1, 0, -1], "transition_levels": [{"charges": "+1/0", "above_valence_band_eV": 0.82, "below_conduction_band_eV": 0.83}, {"charges": "0/-1", "above_valence_band_eV": 1.41, "below_conduction_band_eV": 0.24}]}, "ground_state": {"method": "r²SCAN", "program": "our DFT code", "energy_above_hull_meV_per_atom": 4, "magnetic_order": "none"}, "notes_on_the_results": {"notes": ["Charges from +3 to −1 were calculated, in a supercell of 48 atoms whose images lie 9.9 Å apart. There, at one mean-value k-point, away from Γ, VASP relaxed 13 defect structures with PBEsol, and then, with r²SCAN, the best at each charge that the defect held. A relaxation stops, often at its first step in the second functional, once it is predicted to gain under 4 meV more in the first or 8 meV in the second, and that gain is counted. One that runs out of steps may have up to 50 meV left. The size correction (after Kumagai and Oba) uses a static permittivity of 10.3 to 10.7 by axis. Of two sites it is on the one that is lowest at a charge of +3, by 0.05 eV in PBEsol. Its other charges were started only there, and on another site its levels may differ.", "VASP then ran DD-RSH-CAM on three of the defect's structures and on the perfect cell, with the atoms held. Those are the states that were stable in r²SCAN or might become so, and the hybrid hasn't tested any other charge. The valence-band top is the perfect cell's highest level, moved by r²SCAN's step from its k-point to the true top, and the gap of 1.7 eV is DD-RSH-CAM's by our DFT code. DD-RSH-CAM's share of exact exchange falls from 100% at short range to 11% at long range, which is the inverse of the crystal's electronic permittivity, and is half way between at 0.4 Å.", "As the Fermi level rises through the gap, the defect's charge goes from +1 to 0, then −1. (+1/0) lies 0.82 eV above the valence-band top and 0.83 eV below the conduction-band bottom. (0/−1) lies 1.41 eV above the valence-band top and 0.24 eV below the conduction-band bottom.", "Counting from the valence-band top, the study from r²SCAN's energies, in HSE06's gap of 1.6 eV, has (+1/0) at 0.78 eV; (0/−1) at 1.38 eV. That puts (+1/0) 0.83 eV and (0/−1) 0.22 eV below HSE06's conduction-band bottom.", "At a charge of +1, its 2 nearest Be (at first 2.25 Å away) move about 0.3 Å outwards, and its 2 nearest Si (at first 2.35 Å away) move about 0.25 Å inwards. At a charge of 0, with one unpaired electron and 51% of the atoms' spin on two Si, its 2 nearest Be (at first 2.25 Å away) move about 0.2 Å outwards, and its 2 nearest Si (at first 2.35 Å away) move about 0.25 Å inwards. At a charge of −1, its 2 nearest Be (at first 2.25 Å away) move by up to 0.2 Å outwards and 0.4 Å inwards, and its 2 nearest Si (at first 2.35 Å away) move about 0.35 Å inwards."]}, "run_times": {"this_property": ["Our DFT code, r²SCAN DFPT permittivity and Born charges with their ground state (8 atoms, 147 k-points, 9×9×9 k-mesh for the density and further k-points of its own for the field's response): 72 s on 16 vCPUs (AMD EPYC).", "Our DFT code, RPA@r²SCAN dielectric matrix at one q-point with its ground state (8 atoms, 6 k-points, 1,317 empty bands, 150 eV screening cutoff): 24 s on 16 vCPUs (AMD EPYC).", "Our DFT code, DD-RSH-CAM single point (8 atoms, 5×5×5 k-mesh): 69 s on 16 vCPUs (AMD EPYC).", "Our DFT code, DD-RSH-CAM's screened stand-in single point with band energies (8 atoms, 5×5×5 k-mesh, bands at 1 k-point): 81 s on 16 vCPUs (AMD EPYC).", "Our DFT code, r²SCAN single point (8 atoms, 60 k-points): 9 s on 4 vCPUs (AMD EPYC).", "Our DFT code, HSE06 single point with band energies, 2 runs (8 atoms, 5×5×5 k-mesh, bands at 1 k-point): 63 to 67 s each on 16 vCPUs (AMD EPYC).", "Our DFT code, r²SCAN single point with band energies (8 atoms, 128 k-points, bands at 4 k-points): 13 s on 4 vCPUs (AMD EPYC).", "Our DFT code, r²SCAN DFPT Γ-point phonons, permittivity and Born charges with their ground state (8 atoms, 147 k-points, 9×9×9 k-mesh for the density and further k-points of its own for the field's response): 96 s on 16 vCPUs (AMD EPYC).", "pydefect, finite-size charge corrections, 14 runs: 2 to 3 s each on 4 vCPUs, summing to 32 s.", "Its runs, timed or not, include those on the perfect crystal, and the semilocal search for the defect's structures."]}}